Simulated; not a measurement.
{"formula": "TaN", "space_group": "P-6m2", "property": "dilute substitutional solute", "of": {"solute": "W"}, "method": {"name": "r²SCAN supercell, relaxed in a fixed cell and corrected for its strain", "program": "dft", "known_error": "In pure non-magnetic metals, plain r²SCAN missed 22 measured heats of solution by 0.13 eV on average and up to 0.5, 32 changes of volume by 0.6 Å³ and up to 3.8, with transition metals' the worst, and 18 bindings with a vacancy by 0.07 eV and up to 0.2, and all three heats at saturation were 0.3 to 0.7 eV too high; no compound was checked."}, "notes": ["One atom of W took the place of one of Ta or N in a supercell of 64 atoms that repeats every 9.7 Å, and the atoms were relaxed in the fixed cell. Each of two unlike sites was calculated.", "No site between the atoms was calculated. Each relaxation kept its starting symmetry, so a lower form with less would have been missed. Zero-point motion and the entropy of vibrations are left out.", "The values leave out spin–orbit coupling.", "The remaining notes are on the crystal's structure and ground state.", "A real form can lie above another if it is made at high pressure or temperature. DFT can also misrank two forms, as r²SCAN puts rutile above anatase, and hcp Co above bcc."], "structure": {"cell": {"a": 2.936, "c": 2.885}, "sites": [["Ta", "1a", 0, 0, 0], ["N", "1d", "1/3", "2/3", 0.5]], "relaxed_in": "r²SCAN", "starting_structure": "a measured one from the Crystallography Open Database"}, "values": {"replaces": "Ta", "heat_of_solution_from_its_element_eV": 0.27, "chemical_potential_of_the_replaced_atom_for_that_heat_from_its_element_eV": -1.59, "heat_of_solution_at_saturation_eV": 0.27, "change_of_volume_Å3_per_solute_atom": -1.6}, "ground_state": {"method": "r²SCAN", "program": "dft", "energy_above_hull_meV_per_atom": 22, "magnetic_order": "none"}, "notes_on_the_results": {"notes": ["Its heat of solution on Ta is 0.27 eV, counted from bcc W (space group Im-3m). That is for the growth of the host that favours the solute most, with a chemical potential, counted from the element at 0 K, of −1.59 eV for Ta, in equilibrium with solid Ta₃N₅ from the Materials Project. It would be 12.19 eV on N, in the growth that favours each. So those differences aren't site preferences. In a growth in which the host is poorest in Ta, the W prefers the site of Ta to that of N by 13.07 eV. In a growth in which the host is poorest in N, the W prefers the site of Ta to that of N by 10.76 eV. None of the compounds of W that were calculated would form first in that growth, so the heat at saturation is the same. The higher that is, the less dissolves.", "Relaxing moves the nearest atoms: 6 N by 0.02 Å inwards on average. By the cell's stress and the host's bulk modulus, each atom of W would shrink the crystal by 1.6 Å³, or 15% of a mean atom's volume. The W has next to no moment.", "The remaining notes are on the crystal's structure and ground state.", "The crystal lies 22 meV per atom above another structure of this formula, a measured one (COD 2106407) in space group P-62m."]}, "run_times": {"this_property": ["Choice of a supercell: 3 s on 16 vCPUs (Intel Xeon).", "r²SCAN single point, 5 runs: from 11 s (2 atoms, 6,912 k-points) to 2.9 min (64 atoms, 3×3×3 k-mesh, spin-polarised) on 4 vCPUs, summing to 5.2 min.", "r²SCAN single point (64 atoms, 6×6×6 k-mesh): 3.4 min on 16 vCPUs (Intel Xeon).", "r²SCAN single point (64 atoms, 6×6×6 k-mesh): 8 s on one H100 GPU.", "r²SCAN relaxation in a fixed cell, 2 runs (64 atoms, 3×3×3 k-mesh): 91 s (4 steps) and 3.2 min (9 steps) on 4 vCPUs.", "r²SCAN relaxation in a fixed cell (64 atoms, 3×3×3 k-mesh, 4 steps): 4 s on one H100 GPU.", "r²SCAN relaxation in a fixed cell (64 atoms, 3×3×3 k-mesh, 4 steps): 2.3 min on 16 vCPUs (Intel Xeon).", "Together these used 2.2 vCPU-hours and 12 s of an H100.", "Its runs, timed or not, include those on the perfect crystal, but not any shared ones behind its elements' energies and its competing phases."]}}